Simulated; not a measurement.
{"formula": "ScAl7N8", "space_group": "Cm", "property": "point defect", "of": {"defect": "interstitial N"}, "method": {"name": "r²SCAN supercell at one k-point, searched from several starting structures in PBEsol, relaxed in VASP, given its energies by single points in our DFT code, corrected for its size, and set against HSE06's band edges, with VASP's changes of energy in a larger supercell of 128 atoms", "program": "VASP 6.6.1 for the supercells' structures, with our DFT code for their energies, our DFT code for the band edges and the permittivity, and pydefect 0.10.1 for the correction", "known_error": "This sort of defect wasn't checked systematically, but donors' levels deeper than 0.1 eV were 0.4 eV from measured ones on average, and anion vacancies' 0.6 eV; formation energies were 0.5 eV off for Schottky and Frenkel pairs, nearly all in halides, and a like calculation of neutral oxygen vacancies was 0.8 eV off; those tests had no larger supercell. All those tests but the oxygen vacancies' had VASP's energies for the supercells, and not our DFT code's. The cells weren't relaxed again in our DFT code, which would usually change the energies only slightly. A capture's relaxation and emission peak are more sensitive to that."}, "notes": ["Charges from +3 to −3 were calculated, in a supercell of 64 atoms whose images lie 9.8 Å apart. There, at one mean-value k-point, away from Γ, VASP relaxed 86 defect structures with PBEsol, and then, with r²SCAN, the best at each charge that the defect held. A relaxation stops, often at its first step in the second functional, once it is predicted to gain under 4 meV more in the first or 8 meV in the second, and that gain is counted. One that runs out of steps may have up to 50 meV left. The size correction (after Kumagai and Oba) uses a static permittivity of 8.4 to 10.0 by axis.", "The remaining notes are on the crystal's structure and ground state.", "The gap in r²SCAN is typically 20 to 30% too narrow, by our tests."], "caution": "Some of these results are doubtful; see the notes after them.", "structure": {"cell": {"a": 10.037, "b": 6.321, "c": 7.426, "beta": 132.42}, "sites": [["Sc", "2a", 0, 0, 0], ["Al", "2a", 0.0914, 0, 0.6677], ["Al", "2a", 0.5068, 0, 0.0055], ["Al", "2a", 0.5827, 0, 0.6645], ["Al", "4b", 0.2544, 0.253, 0.5017], ["Al", "4b", 0.3413, 0.2476, 0.1728], ["N", "2a", 0.2063, 0, 1.0004], ["N", "2a", 0.2828, 0, 0.6683], ["N", "2a", 0.7004, 0, 0.0034], ["N", "2a", 0.762, 0, 0.6476], ["N", "4b", 0.0329, 0.2643, 0.1804], ["N", "4b", 0.4455, 0.2523, 0.5033]], "relaxed_in": "r²SCAN", "starting_structure": "an ordered model of a disordered alloy, made by putting other elements into a structure from the Materials Project or the Crystallography Open Database and relaxing it with the learned potential PET-OMat"}, "values": {"host_band_gap_eV": 5.35, "stable_charges": null, "transition_levels": [{"charges": "+2/+1", "above_valence_band_eV": null, "below_conduction_band_eV": null}, {"charges": "+1/0", "above_valence_band_eV": null, "below_conduction_band_eV": null}, {"charges": "0/-1", "above_valence_band_eV": 3.01, "below_conduction_band_eV": 2.34}, {"charges": "-1/-3", "above_valence_band_eV": 4.74, "below_conduction_band_eV": 0.61}], "formation_energy_with_fermi_level_at_valence_band_top_eV": {"+3": 1.83, "+2": 1.56, "+1": null, "0": 4.73, "-1": 7.74, "-2": 13.43, "-3": 17.22}, "formation_energy_with_fermi_level_in_mid_gap_eV": 4.73, "growth_for_these_energies": {"favours_the_defect": "most", "chemical_potentials_from_elements_at_0_K_eV": {"N": -1.03}, "in_equilibrium_with": ["the phases into which the crystal would decompose, in its place", "N₂ gas at 1000 K and 1 bar"]}, "opposite_growth": {"chemical_potentials_from_elements_at_0_K_eV": {"N": -3.06}, "in_equilibrium_with": ["the phases into which the crystal would decompose, in its place", "solid AlN from the Materials Project", "solid ScAl₃ from the Materials Project"], "adds_to_formation_energy_eV": 2.03}, "unpaired_electrons": {"+2": 1, "+1": 2, "0": 1, "-1": 0, "-3": 0}, "capture_of_a_carrier": {"charge_before": -1, "captures": "hole", "zero_phonon_line_eV": 3.01, "relaxation_energy_eV": 0.87, "mean_phonon_energy_meV": 87, "huang_rhys_factor": 10.0, "classical_barrier_to_nonradiative_capture_eV": 1.32, "emission_peak_if_radiative_eV": 2.14, "emission_width_at_300_K_eV": 0.67}}, "ground_state": {"method": "r²SCAN", "program": "our DFT code", "energy_above_hull_meV_per_atom": 84, "magnetic_order": "none"}, "notes_on_the_results": {"notes": ["Aligned by the mean electrostatic potential, HSE06's valence-band top lies 0.64 eV below r²SCAN's, and its conduction-band bottom 0.03 eV above r²SCAN's, whose gap is 4.67 eV with the supercell's settings. Unless it is said below, a deep level stays put while those edges move, so its depth changes by that edge's shift.", "The formation energies and levels are from single points in our DFT code with r²SCAN, at the same k-point, on the structures that VASP relaxed: the perfect cell's and the defect's at charges of +3, +2, +1, 0, −1, −2 and −3. The elements' energies are our DFT code's too, as the chemical potentials are. The structures, the spins, the orbitals that decide which states count, the changes in the larger supercell and the relaxation that follows a capture are VASP's. So are r²SCAN's own gap and band edges above, and the energy by which the perfect crystal traps a carrier, which therefore compares only roughly with the energies here.", "With r²SCAN, VASP also relaxed the states that are stable or nearly so in a larger supercell, of 128 atoms whose images lie 11.9 Å apart, and corrected them likewise. That changed their energies by +0.09 eV at +3, −0.06 eV at +2, −0.01 eV at +1, +0.05 eV at 0, +0.18 eV at −1, +0.04 eV at −2 and −0.02 eV at −3. The results include those changes, while the structures, the relaxation that follows a capture and any other state's energy are the first cell's. Counting from the valence-band top, the first cell alone gave (+2/+1) at 1.40 eV; (+1/0) at 1.66 eV; (0/−1) at 2.88 eV; (−1/−3) at 4.84 eV. Not all of that is settled. A still larger cell might move (0/−1) by up to as much again, either way.", "The level (−1/−3) takes more than one electron at once (negative U), and there the charge −2 lies 0.95 eV higher.", "At a charge of −3, it has 5 Al at 1.90 to 2.03 Å, 1 Sc at 2.16 Å and 1 N at 2.31 Å. At a charge of −1, it has 1 N at 1.53 Å and 2 Al at 1.78 to 1.84 Å. At a charge of 0, with one unpaired electron and 62% of the atoms' spin on one N, it has 1 N at 1.41 Å. At a charge of +1, with two unpaired electrons and 81% of the atoms' spin on two N, it has 1 N at 1.30 Å. At a charge of +2, with one unpaired electron and 63% of the atoms' spin on one N, it has 1 N at 1.20 Å, and one Al atom has moved 0.7 Å away from it.", "At a charge of +3 it or the atoms near it can rearrange, but the best such structure that was found misses being stable by 0.28 eV where it comes nearest: it has 3 N at 1.48 Å.", "These energies put the crystal 84 meV per atom above its competing phases of other formulas, so it is taken as level with them, which narrows the chemical potentials' range or fixes them. From its element at 0 K, whatever else that would form, it costs 1.03 eV less.", "At a charge of −1 the defect can capture a hole from the valence-band top, which frees 3.01 eV. The atoms then move, by 1.5 amu^½ Å in mass-weighted distance, and give 0.87 eV to phonons, so the emission peaks at 2.14 eV. Of that relaxation, 0.24 eV is the correction for the cell's size, mostly for the ions' polarisation beyond it. The motion and its forces are only those within the cell. By the forces that set off that motion, the phonons' mean energy is 87 meV, and so the Huang–Rhys factor is 10.0. That makes the band 0.65 eV wide at half its height in the cold, and 0.67 eV at 300 K. The two states' parabolas cross 1.3 eV up, which is the classical barrier to capture without light. Any error in HSE06's gap passes into these energies. Stiff modes rule the phonons' mean energy, so the Huang–Rhys factor is a lower bound. The hole is taken from its band's edge, though by this method it first traps itself in this crystal, by 0.41 eV, which would lower the zero-phonon line by as much. In our tests in GaN, this method's emission peaks were 0.15 to 0.9 eV too low.", "A separate search, for the crystal's doping limits, found this defect lower in the first supercell, with a formation energy at the valence-band top of 2.53 eV at a charge of +1 (for a charged state, that is VASP's energy plus the two codes' difference in this study). So which charges are stable isn't settled, nor is any level or energy that this undercuts.", "These numbers aren't settled, and are only for information. The charges that came out stable are +2, +1, 0, −1 and −3. With the Fermi level at the valence-band top, the formation energy came out at 3.01 eV at a charge of +1. Counted from the valence-band top, the runs put the level (+2/+1) at 1.46 eV and the level (+1/0) at 1.72 eV.", "N₂ is taken as no richer than at 1000 K and 1 bar, and all else is at 0 K. No growth is in equilibrium with so unstable a crystal. Its own atoms' chemical potentials are on average 0.08 eV higher than those that are used, and one element's may be several times that, which would shift the formation energies, but not the levels.", "The size correction reaches 2.5 eV in the first supercell, so the energy at a charge of +3 and −3 is less sure. Each charge's spin was chosen in PBEsol, at a k-point that splits degenerate levels, so a higher one may be the true one. Only its likeliest places were calculated, so a lower one may have been missed. Only the nearest neighbours are listed, so longer bonds may be left out. HSE06 often makes so wide a gap too narrow, by a few tenths of an eV or, in the widest, by over 2 eV, so levels may lie further from one edge or both than is given, and one just inside the true gap may be missed. The edges' error also passes into the formation energies of charged states, and of those with a shallow or localised carrier."]}, "run_times": {"this_property": ["Our DFT code, r²SCAN single point, 9 runs: from 8 s (16 atoms, 63 k-points) to 44 s (65 atoms, 1 k-point, spin-polarised, charged cell) on 4 vCPUs, summing to 2.5 min.", "Our DFT code, HSE06 single point with band energies (16 atoms, 32 k-points, bands at 3 k-points): 47 s on 16 vCPUs (AMD EPYC).", "Our DFT code, r²SCAN single point with band energies (16 atoms, 108 k-points, bands at 4 k-points): 12 s on 4 vCPUs (AMD EPYC).", "Our DFT code, r²SCAN DFPT Γ-point phonons, permittivity and Born charges with their ground state (16 atoms, 63 k-points, 63-point k-mesh for the density and further k-points of its own for the field's response): 95 s on 16 vCPUs (Intel Xeon).", "pydefect, finite-size charge corrections, 97 runs: 1 to 3 s each on 4 vCPUs, summing to 3.5 min.", "Its runs, timed or not, include those on the perfect crystal, and any on an element, but not those behind its hull of competing phases."]}}